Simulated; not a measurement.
{"formula": "RbGe3As3", "space_group": "Pnma", "property": "point defect", "of": {"defect": "As vacancy", "site": ["As", "4c", 0.1156, 0.25, 0.4164]}, "method": {"name": "HSE06 supercell at one k-point, with the atoms held where r²SCAN+rVV10 left them after a search in PBEsol, and corrected for its size", "program": "VASP 6.6.1, with our DFT code for the band gap and the permittivities, and pydefect 0.10.1 for the correction"}, "notes": ["Charges from +3 to −1 were calculated, in a supercell of 84 atoms whose images lie 10.0 Å apart. There, at one mean-value k-point, away from Γ, VASP relaxed 16 defect structures with PBEsol, and then, with r²SCAN+rVV10, the best at each charge that the defect held. A relaxation stops, often at its first step in the second functional, once it is predicted to gain under 4 meV more in the first or 8 meV in the second, and that gain is counted. One that runs out of steps may have up to 50 meV left. The size correction (after Kumagai and Oba) uses a static permittivity of 9.3 to 14.5 by axis. Of three sites it is on the one that is lowest at a charge of +1, by 0.45 and 0.61 eV in PBEsol. Its other charges were started only there, and on another site its levels may differ."], "caution": "Some of these results are doubtful; see the notes after them.", "structure": {"cell": {"a": 9.999, "b": 3.823, "c": 19.118}, "sites": [["Rb", "4c", 0.2265, 0.25, 0.0424], ["Ge", "4c", 0.0181, 0.25, 0.6336], ["Ge", "4c", 0.311, 0.25, 0.342], ["Ge", "4c", 0.4117, 0.25, 0.7446], ["As", "4c", 0.0409, 0.25, 0.8663], ["As", "4c", 0.1156, 0.25, 0.4164], ["As", "4c", 0.2406, 0.25, 0.2209]], "relaxed_in": "r²SCAN+rVV10", "starting_structure": "a calculated one from the Materials Project"}, "values": {"host_band_gap_eV": 1.22, "stable_charges": [1, 0], "further_charges_may_be_stable": true, "transition_levels": [{"charges": "+1/0", "above_valence_band_eV": 0.64, "below_conduction_band_eV": 0.58}]}, "ground_state": {"method": "r²SCAN+rVV10", "program": "our DFT code", "energy_above_hull_meV_per_atom": 0, "magnetic_order": "none"}, "notes_on_the_results": {"notes": ["VASP then ran HSE06 on three of the defect's structures and on the perfect cell, with the atoms held. Those are the states that were stable in r²SCAN or might become so, and the hybrid hasn't tested any other charge. The valence-band top is the perfect cell's highest level, moved by r²SCAN's step from its k-point to the true top, and the gap of 1.2 eV is HSE06's by our DFT code.", "A carrier is widely spread in the hybrid. In so small a cell its exchange with itself and the size correction then make its level too deep, so that isn't settled.", "A charge of −1 isn't counted, since its last carriers are probably the band's own, which only so small a cell holds near the defect.", "As the Fermi level rises through the gap, the defect's charge seems to go from +1 to 0, then −1. (+1/0) lies 0.64 eV above the valence-band top and 0.58 eV below the conduction-band bottom. (0/−1) isn't settled, and came out 1.06 eV above the valence-band top and 0.16 eV below the conduction-band bottom.", "Counting from the valence-band top, the study from r²SCAN+rVV10's energies, in the same gap, has (+1/0) at 0.49 eV.", "At a charge of +1, its 3 nearest Ge (at first 2.42 to 2.52 Å away) move by up to 0.5 Å outwards and 0.7 Å inwards, and 4 atoms have between them formed 1 Ge–Ge bond of 2.82 Å and 1 As–Ge bond of 2.84 Å. At a charge of 0, with one unpaired electron and 38% of the atoms' spin on one Ge, its 3 nearest Ge (at first 2.42 to 2.52 Å away) move by up to 0.3 Å outwards and 0.4 Å inwards. At a charge of −1, its 3 nearest Ge (at first 2.42 to 2.52 Å away) move by up to 0.3 Å outwards and 0.4 Å inwards.", "At a charge of −1 a carrier has a wide orbital, which in so small a cell gains up to 0.06 eV too much by exchange with itself, so it may be bound that much less.", "The study in r²SCAN has these doubts, which the hybrid hasn't tested. A separate search, for the crystal's doping limits, found this defect lower, with a formation energy at the valence-band top of 2.39 eV at a charge of −1, 3.64 eV at −2 and 4.98 eV at −3, though perhaps on another site. So a stable charge or a level may be missing or wrong here.", "The remaining notes are on the crystal's structure and ground state.", "At its size, the gap in r²SCAN+rVV10 is typically 20 to 40% too narrow, by our tests, and can be under half the real one."], "on_the_method": {"known_error": "This sort of defect wasn't checked systematically, but donors' levels deeper than 0.1 eV were 0.3 eV from measured ones on average, and anion vacancies' 0.5 eV."}}, "run_times": {"this_property": ["Our DFT code, r²SCAN single point (28 atoms, 12 k-points): 31 s on 4 vCPUs (Intel Xeon Platinum 8488C).", "Our DFT code, r²SCAN single point (28 atoms, 72 k-points): 12 s on 16 vCPUs (AMD EPYC).", "Our DFT code, r²SCAN single point with band energies, 2 runs (28 atoms): 16 s (32 k-points, bands at 4 k-points) and 25 s (12 k-points, bands at 46 k-points) on 16 vCPUs (AMD EPYC).", "Our DFT code, r²SCAN single point with band energies, 2 runs (28 atoms, 12 k-points): 27 s (bands at 15 k-points) and 34 s (bands at 7 k-points) on 4 vCPUs (Intel Xeon 6975P-C).", "Our DFT code, HSE06 single point with band energies (28 atoms, 18 k-points, bands at 4 k-points): 6.1 min on 32 vCPUs (AMD EPYC).", "Our DFT code, r²SCAN DFPT Γ-point phonons, permittivity and Born charges with their ground state (28 atoms, 32 k-points, 216-point k-mesh for the density and further k-points of its own for the field's response): 5.0 min on 32 vCPUs (AMD EPYC).", "pydefect, finite-size charge corrections, 17 runs: 2 to 3 s each on 4 vCPUs (AMD EPYC), summing to 39 s.", "Its runs, timed or not, include those on the perfect crystal, and the semilocal search for the defect's structures."]}}